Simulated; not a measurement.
{"formula": "SrYAuTe2S", "space_group": "Cmcm", "property": "Bader charges", "method": {"name": "r²SCAN+rVV10, with Bader's analysis of the density", "program": "our DFT code", "known_error": "In our tests on over 100 crystals, our DFT code's and VASP's mean charges of an element differed by 0.01 e in the median, and by about 0.3 e at most, in perchlorates, where our DFT code's match a calculation with all the electrons."}, "notes": ["A Bader charge is not an oxidation state: in a salt it's usually smaller, and in an alloy it also counts how the atoms share the space.", "Our own script averages the atoms' charges, and gives any maximum of the density on a bond between two like atoms of a non-metal or metalloid to those atoms.", "The values leave out spin–orbit coupling.", "The remaining notes are on the crystal's structure and ground state.", "Without spin–orbit coupling, a narrow gap in r²SCAN+rVV10 of a compound of Sb, Te, Hg or Tl can be too wide as well as too narrow."], "values": {"mean_charges_e": {"Sr": 1.5, "Y": 1.91, "Au": -0.28, "Te": -1.02, "S": -1.1}, "mean_basin_volumes_Å3": {"Sr": 19.6, "Y": 15.5, "Au": 24.1, "Te": 39.0, "S": 25.8}}, "structure": {"cell": {"a": 4.285, "b": 14.453, "c": 10.531}, "sites": [["Sr", "4c", 0, 0.273, 0.25], ["Y", "4a", 0, 0, 0], ["Au", "4c", 0, 0.5203, 0.25], ["Te", "8f", 0, 0.3512, 0.5578], ["S", "4c", 0, 0.9234, 0.25]], "relaxed_in": "r²SCAN+rVV10", "starting_structure": "a calculated one from the Open Quantum Materials Database"}, "ground_state": {"method": "r²SCAN+rVV10", "program": "our DFT code", "energy_above_hull_meV_per_atom": 98, "magnetic_order": "none"}, "run_times": {"this_property": ["Our DFT code, r²SCAN+rVV10 single point with Bader charges (12 atoms, 144 k-points): 46 s on 4 vCPUs (AMD EPYC)."]}}